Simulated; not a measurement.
{"formula": "Y3ScIn4", "space_group": "P4/mmm", "property": "plasma frequency and Fermi velocity", "method": {"name": "r²SCAN", "program": "The DFT code and BoltzTraP2 26.3.1", "known_error": "In our tests on 28 metals, its plasma frequencies missed the measured ones by 13% in the median and were mostly too high, most of all in the magnets Fe and FeSn, at 1.7 and 2.6 times the measured."}, "notes": ["BoltzTraP2 interpolated the bands from 637 irreducible k-points. The sums over the Fermi surface are at 300 K, without spin–orbit coupling. The plasma frequency is Drude's, unscreened. All electrons are taken to have one mean free path λ, which isn't calculated. Correlations that make electrons heavier are left out.", "The remaining notes are on the crystal's structure and ground state.", "Another structure of this formula, one from Alexandria in space group P4/mmm too, with much the same sites, lies 6 meV per atom below the crystal."], "caution": "The crystal's structure or ground state is in some doubt; see the notes after the results.", "structure": {"cell": {"a": 3.666, "c": 15.133}, "sites": [["Y", "1a", 0, 0, 0], ["Y", "2g", 0, 0, 0.2595], ["Sc", "1b", 0, 0, 0.5], ["In", "2h", 0.5, 0.5, 0.1302], ["In", "2h", 0.5, 0.5, 0.3895]], "relaxed_in": "r²SCAN", "starting_structure": "a calculated one from the Alexandria database"}, "values": {"plasma_frequency_eV": 3.33, "rms_fermi_velocity_1e5_m_per_s": 4.69, "resistivity_times_mean_free_path_1e-16_ohm_m2": 25.1, "lowest_plasma_frequency_eV": 2.66, "highest_plasma_frequency_eV": 3.62, "resistivity_times_mean_free_path_along_best_axis_1e-16_ohm_m2": 22.0, "resistivity_times_mean_free_path_along_worst_axis_1e-16_ohm_m2": 35.2}, "ground_state": {"method": "r²SCAN", "program": "dft", "energy_above_hull_meV_per_atom": 27, "magnetic_order": "none"}, "notes_on_the_results": {"notes": ["The plasma frequency is 3.62 eV in the ab plane and 2.66 along c, with a root mean square of 3.33. On their own k-mesh, these sums have 0.49 states per eV and atom at the Fermi level.", "The resistivity times λ is 22.0 × 10⁻¹⁶ Ω m² in the ab plane and 35.2 along c, with a harmonic mean of 25.1.", "The remaining notes are on the crystal's structure and ground state.", "Started from a learned potential's guess instead, DFT relaxes the crystal into another form, with space group P4/mmm and 25.28 Å³ per atom, which is 8 meV per atom lower."]}, "run_times": {"this_property": ["r²SCAN single point with band energies, 2 runs (8 atoms, 256 k-points): 16 s (bands at 56 k-points) and 17 s (bands at 110 k-points) on 4 vCPUs (AMD EPYC).", "r²SCAN single point with band energies, 5 runs (8 atoms, 256 k-points): from 9 s (bands at 266 k-points) to 18 s (bands at 637 k-points) on 16 vCPUs (AMD EPYC), summing to 71 s.", "BoltzTraP2, band interpolation and Boltzmann transport, 4 runs (8 atoms, 9 bands): from 8 s (110 irreducible k-points) to 16 s (637 irreducible k-points) on 4 vCPUs, summing to 46 s.", "Together these used 24 vCPU-minutes."]}}